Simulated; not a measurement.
{"formula": "SrGa2P2", "space_group": "P2/m", "property": "orbital make-up of the electronic states", "method": {"name": "r²SCAN, with Löwdin's projections of the states", "program": "our DFT code", "known_error": "In our tests on 61 crystals, our DFT code and VASP agreed within 0.05 eV on a centre and 1 point on a share nine times in ten, but another choice of orbitals often changes a share by 10 to 60% of itself, and typically moves a centre by 0.1 eV, or by 0.3 for an early metal's d and 0.7 for a metal's p."}, "notes": ["Our DFT code projects the states on free atoms' orbitals, made orthogonal by Löwdin's method, and our own script averages over energy, so counts and shares are approximate.", "A shell's centre is the mean energy of the middle 80% of its filled states, over all its element's atoms, and its marks are the means around their 10% and 90% points. Its count includes its share of the bonds, so a formally empty shell has one too.", "Energies are from the valence-band top, and states are counted down to −17 eV. A shell may have gaps between its marks, so its centre is a mean and needn't be a level. Weight in a distant band can pull a mark far out, and the centre too.", "The shares of the highest filled and the lowest empty state are means over any states that are degenerate with them. Those within 0.3 eV can differ, since a flatter band nearby can outweigh that state.", "The rest of the states lies in shells that aren't named, such as most elements' outer s, or in no orbital, as between the atoms. Most metals' empty p shells aren't projected on, so their neighbours' counts and shares take in part of that weight.", "The empty d shell of Sr is projected on for the shares, and not for the counts.", "The d shell of Sr is wide enough to take in part of the neighbours' states, so its weight in the filled states can be too high."], "values": {"filled_shells": {"Ga 4s": {"electrons_per_atom": 1.1, "centre_eV": -7.15, "lower_mark_eV": -11.7, "upper_mark_eV": -3.0}, "Ga 4p": {"electrons_per_atom": 1.9, "centre_eV": null, "lower_mark_eV": null, "upper_mark_eV": -1.4}, "P 3p": {"electrons_per_atom": 4.1, "centre_eV": -3.2, "lower_mark_eV": -6.4, "upper_mark_eV": -1.5}}, "shares_within_0.3_eV_of_the_valence_band_top_percent": {"P 3p": 58, "Ga 4p": 22, "Ga 4s": 8, "Sr 4d": 7, "the rest": 6}, "shares_within_0.3_eV_of_the_conduction_band_bottom_percent": {"Sr 4d": 46, "P 3p": 15, "Ga 4p": 13, "Ga 4s": 10, "the rest": 16}, "shares_of_the_highest_filled_state_percent": {"P 3p": 60, "Ga 4p": 23, "Ga 4s": 9, "Sr 4d": 2, "the rest": 6}, "shares_of_the_lowest_empty_state_percent": {"Sr 4d": 46, "P 3p": 15, "Ga 4p": 14, "Ga 4s": 8, "the rest": 16}}, "structure": {"cell": {"a": 9.408, "b": 3.916, "c": 12.215, "beta": 96.23}, "sites": [["Sr", "1a", 0, 0, 0], ["Sr", "1g", 0.5, 0, 0.5], ["Sr", "2n", 0.1963, 0.5, 0.2786], ["Ga", "2m", 0.111, 0, 0.5659], ["Ga", "2m", 0.3975, 0, 0.0548], ["Ga", "2n", 0.1986, 0.5, 0.8269], ["Ga", "2n", 0.3998, 0.5, 0.7217], ["P", "2m", 0.0586, 0, 0.759], ["P", "2m", 0.4468, 0, 0.2538], ["P", "2n", 0.244, 0.5, 0.0246], ["P", "2n", 0.2609, 0.5, 0.5396]], "relaxed_in": "r²SCAN", "starting_structure": "a calculated one from the Open Quantum Materials Database"}, "ground_state": {"method": "r²SCAN", "program": "our DFT code", "energy_above_hull_meV_per_atom": 0, "magnetic_order": "none"}, "notes_on_the_results": {"notes": ["Part of Ga 4p lies far down, among the s bands, which pull its lower mark down to −11.1 eV, and can pull its centre too, which comes out at −4.64 eV, so neither is given as a value.", "The remaining notes are on the crystal's structure and ground state.", "At its size, the gap in r²SCAN is typically 20 to 40% too narrow, by our tests, and can be under half the real one."]}, "run_times": {"this_property": ["Our DFT code, r²SCAN single point with density of states, 2 runs (20 atoms, 72 k-points, 420-point k-mesh for the density of states): 48 to 58 s each on 16 vCPUs (AMD EPYC).", "Of these, the runs added for the analysis of the shells (methods run: r²SCAN) used 15 vCPU-minutes.", "Of these, the runs added for the analysis of the band edges (methods run: r²SCAN) used 13 vCPU-minutes.", "A calculation may also rest on runs that weren't added for it."]}}